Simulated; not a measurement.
{"formula": "Mn2O3F", "space_group": "Imma", "property": "relaxed structure and formation energy", "method": {"name": "r²SCAN+U (U = 1.7 eV on Mn)", "program": "dft", "known_error": "On oxides and halides with a U in our tests, it missed measured formation enthalpies by 0.03 eV per atom and volumes by 1% on average. Its competing phases and elements may have used any of our builds. Put on one zero, their energies agreed within 0.13 meV per atom in nine of ten, but about one magnetic run in fifty ended in another state."}, "notes": ["A learned potential took the relaxation's first steps, and DFT finished it. No distortion of lower symmetry was looked for, except any that an order of spins or orbitals brings, so the crystal may be unstable against one.", "The hull is built from a list of measured and predicted phases of these elements, in the same method. Most of those were relaxed by a learned potential and then loosely by DFT, which in a few left the potential's cell as it was.", "The energies of the metals with a U, and of O₂, F₂ and Cl₂, each have a shift that is fitted to measured formation enthalpies.", "In our tests on fluorides of Cr and Co, the method favoured the metal's higher valence by about 0.2 eV per metal atom, which bears on the energy above the hull.", "A label such as Mn1 counts that element's sites, in the structure's order.", "The formation energy is relative to Mn's fitted energy, O₂'s fitted energy and F₂'s fitted energy.", "The relaxed crystal is itself among the listed phases, one from the Materials Project.", "In our tests on oxides, the gap in r²SCAN with a U missed measured ones by 0.5 eV on average, and was about as often too wide as too narrow.", "r²SCAN+U can choose the wrong magnetic order, or give one to a crystal that really has none."], "caution": "Some of these results are doubtful; see the notes after them.", "structure": {"cell": {"a": 5.922, "b": 6.241, "c": 6.485}, "sites": [["Mn", "4c", 0.25, 0.25, 0.25], ["Mn", "4e", 0, 0.25, 0.7243], ["O", "4e", 0, 0.25, 0.4367], ["O", "8g", 0.25, 0.558, 0.25], ["F", "4e", 0, 0.25, 0.0233]], "relaxed_in": "r²SCAN+U (U = 1.7 eV on Mn)", "before_relaxation": {"source": "a calculated one from the Materials Project", "space_group": "Imma", "cell": {"a": 5.962, "b": 6.286, "c": 6.577}, "sites": [["Mn", "4c", 0.25, 0.25, 0.25], ["Mn", "4e", 0, 0.25, 0.7235], ["O", "4e", 0, 0.25, 0.4394], ["O", "8g", 0.25, 0.5571, 0.25], ["F", "4e", 0, 0.25, 0.0206]]}}, "values": {"formation_energy_eV_per_atom": -2.08, "energy_above_hull_meV_per_atom": 35, "band_gap_eV": 0.31, "gap_is_direct": false, "least_direct_gap_eV": 0.34, "density_g_per_cm3": 4.9, "volume_Å3_per_atom": 9.99, "magnetic_order": "ferromagnetic", "kind_of_order_is_decided_in_this_method": true, "net_moment_μB_per_formula_unit": 7.0, "dimensions_of_bonding": 3, "is_polar": false, "nearest_neighbours_Å": {"Mn–O": 1.87, "Mn–F": 1.94}, "neighbours": {"Mn1": "4 O (2 at 1.91 and 2 at 1.92 Å) and 2 F at 2.09 Å [MnO₄F₂ octahedron, angles 84 to 96°]", "Mn2": "5 O (1 at 1.87 and 4 at 1.91 Å) and 1 F at 1.94 Å [MnO₅F octahedron, angles 78 to 102°]", "O1": "3 Mn (1 at 1.87 and 2 at 1.91 Å)", "O2": "3 Mn (2 at 1.91 and 1 at 1.92 Å)", "F": "3 Mn (1 at 1.94 and 2 at 2.09 Å)"}, "shortest_distances_of_other_pairs_Å": {"Mn–Mn": 2.96}, "lowest_mixture_of_other_formulas": [{"formula": "MnO2", "space_group": "P4_2/mnm", "share_of_atoms": 0.75, "formation_energy_eV_per_atom": -1.836, "structure_is_from": "the Materials Project"}, {"formula": "MnF2", "space_group": "P4_2/mnm", "share_of_atoms": 0.25, "formation_energy_eV_per_atom": -2.953, "structure_is_from": "the Materials Project"}], "energy_above_that_mixture_meV_per_atom": 35}, "notes_on_the_results": {"notes": ["Through its 4 O and 2 F, Mn1 shares edges with 2 Mn, and corners with 8 Mn (Mn–O/F–Mn 129 to 135°). Through its 5 O and 1 F, Mn2 shares edges with 2 Mn, and corners with 8 Mn (Mn–O/F–Mn 129 to 135°).", "Another structure of this formula, one from the Materials Project in space group Amm2, lies 1 meV per atom below the crystal, which counts as a tie, and its volume is about 4% larger.", "The gap depends on the magnetic order: on the k-points of the final runs in r²SCAN+U, an order with opposed spins at +5.6 meV per Mn has a gap about 0.4 eV wider than the given order's.", "Occupations of the d shells' natural orbitals, out of 1 for each spin, with U = 1.7 eV on Mn: Mn1, majority 1.00, 0.99 × 2, 0.95, 0.48 and minority 0.25, 0.13, 0.09, 0.07, 0.05; Mn2, majority 0.99 × 3, 0.54, 0.50 and minority 0.31, 0.26, 0.13 × 2, 0.08.", "The electrons with a U may settle in several states, and this is the lowest that a search found in this cell.", "The band gap is indirect, from Γ to a point near k = (0, 0, 0.2). At their nearest, the two edges' k-points lie 0.19 Å⁻¹ apart. Both edges of the gap belong to the majority spin. The least direct gap within one spin lies at a point near k = (0, 0, 0.15). Here k is in the reciprocal axes of the conventional cell."]}, "run_times": {"relaxation_and_ground_state": ["The learned potential PET-OMat, first guess at the structure, which DFT may not use (12 atoms): 7 s on 4 vCPUs (AMD EPYC).", "r²SCAN+U single point, 23 runs (spin-polarised): from 6 s (12 atoms, 45 k-points, light settings) to 31 s (24 atoms, 48 k-points, light settings) on 4 vCPUs, summing to 4.8 min.", "r²SCAN+U single point, 9 runs (spin-polarised): from 7 s (24 atoms, 48 k-points, light settings) to 41 s (48 atoms, 96 k-points) on 16 vCPUs, summing to 2.9 min.", "r²SCAN+U search for the lowest filling of the orbitals, 2 runs (12 atoms, 3×3×3 k-mesh, spin-polarised, light settings): 6 to 11 s each on 4 vCPUs (Intel Xeon).", "r²SCAN+U relaxation, 5 runs (spin-polarised, 6 steps): from 12 s (12 atoms, 192 k-points) to 42 s (48 atoms, 48 k-points) on 16 vCPUs (AMD EPYC), summing to 96 s.", "r²SCAN+U single point with band energies, 3 runs (12 atoms, 384 k-points, spin-polarised): from 7 s (bands at 19 k-points) to 15 s (bands at 177 k-points) on 16 vCPUs (AMD EPYC), summing to 30 s.", "Together these used 1.7 vCPU-hours."]}}